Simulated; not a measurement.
{"formula": "Sr2TaN3", "space_group": "C2/c", "property": "point defect", "of": {"defect": "O on N's site", "site": ["N", "8f", 0.1714, 0.3373, 0.3745]}, "method": {"name": "HSE06 supercell at one k-point, with the atoms held where r²SCAN left them after a search in PBEsol, and corrected for its size", "program": "VASP 6.6.1, with our DFT code for the band gap and the permittivities, and pydefect 0.10.1 for the correction", "known_error": "Twenty donors' levels were 0.13 eV from measured ones on average, but the eight deeper than 0.1 eV were 0.3 off and the worst 1.2."}, "notes": ["VASP then ran HSE06 on four of the defect's structures and on the perfect cell, with the atoms held. Those are the states that were stable in r²SCAN or might become so, and the hybrid hasn't tested any other charge. The valence-band top is the perfect cell's highest level, moved by r²SCAN's step from its k-point to the true top, and the gap of 3.5 eV is HSE06's by our DFT code. These values leave out spin–orbit coupling, which hardly changes the ground state's gap.", "Only the nearest neighbours are listed, so longer bonds may be left out.", "The remaining notes are on the crystal's structure and ground state.", "The gap in r²SCAN is typically 20 to 30% too narrow, by our tests."], "caution": "Some of these results are doubtful; see the notes after them.", "values": {"host_band_gap_eV": 3.51, "stable_charges": [1, 0, -1], "transition_levels": [{"charges": "+1/0", "above_valence_band_eV": 2.86, "below_conduction_band_eV": 0.65}, {"charges": "0/-1", "above_valence_band_eV": 3.16, "below_conduction_band_eV": 0.35}]}, "structure": {"cell": {"a": 6.014, "b": 11.276, "c": 12.593, "beta": 92.23}, "sites": [["Sr", "8f", 0.2309, 0.116, 0.4234], ["Sr", "8f", 0.2445, 0.2013, 0.8594], ["Ta", "8f", 0.2347, 0.4982, 0.3364], ["N", "4e", 0, 0.5822, 0.25], ["N", "4e", 0, 0.9999, 0.25], ["N", "8f", 0.1714, 0.3373, 0.3745], ["N", "8f", 0.2117, 0.0934, 0.0411]], "relaxed_in": "r²SCAN", "starting_structure": "a measured one from the Crystallography Open Database"}, "ground_state": {"method": "r²SCAN", "program": "our DFT code", "energy_above_hull_meV_per_atom": 0, "magnetic_order": "none"}, "notes_on_the_results": {"notes": ["Charges from +1 to −1 were calculated, in a supercell of 72 atoms whose images lie 10.6 Å apart. There, at one mean-value k-point, away from Γ, VASP relaxed twelve defect structures with PBEsol, and then, with r²SCAN, the best at each charge that the defect held. A relaxation stops, often at its first step in the second functional, once it is predicted to gain under 4 meV more in the first or 8 meV in the second, and that gain is counted. One that runs out of steps may have up to 50 meV left. The size correction (after Kumagai and Oba) uses a static permittivity of 12.4 to 15.8 by axis. Of three sites it is on the one that is lowest at a charge of +1, by 1.02 and 1.06 eV in PBEsol. Its other charges were started only there, and on another site its levels may differ. Of the four sites that N has, only three were calculated.", "As the Fermi level rises through the gap, the defect's charge goes from +1 to 0, then −1. (+1/0) lies 2.86 eV above the valence-band top and 0.65 eV below the conduction-band bottom. (0/−1) lies 3.16 eV above the valence-band top and 0.35 eV below the conduction-band bottom.", "Counting from the valence-band top, the study from r²SCAN's energies, in the same gap, has (+1/0) at 2.68 eV; (0/−1) unsettled at 3.25 eV. That study's energy at a charge of 0 isn't plain r²SCAN's, whose self-interaction tends to spread a carrier. The trapped electron's energy is taken from its orbital, as calculated in the same structure without that carrier. Not all of that study's levels are settled.", "At a charge of +1, it has 1 Ta at 1.93 Å and 1 Sr at 2.58 Å, where N had 1 Ta at 1.92 Å and 1 Sr at 2.59 Å. At a charge of 0, with one unpaired electron and 43% of the atoms' spin on one Ta, it has 1 Ta at 2.00 Å and 2 Sr at 2.50 to 2.56 Å, where N had 1 Ta at 1.92 Å and 2 Sr at 2.59 to 2.64 Å. At a charge of −1, it has 1 Ta at 2.04 Å and 2 Sr at 2.47 to 2.53 Å, where N had 1 Ta at 1.92 Å and 2 Sr at 2.59 to 2.64 Å, and lies 0.3 Å off the site.", "With self-interaction taken out, the study in r²SCAN traps an electron 0.83 eV from the conduction-band bottom, at a charge of 0. Methods can differ by half an eV or more on such a carrier, even on one structure.", "In the study in r²SCAN, the last electron at a charge of −1 is bound hardly more deeply, if at all, than one that traps itself in the perfect crystal, which gains perhaps 0.22 eV with its self-interaction avoided. So it may belong or pass to the host, and that charge may not be stable. HSE06 often makes so wide a gap too narrow, by a few tenths of an eV or, in the widest, by over 2 eV, so levels may lie further from one edge or both than is given, and one just inside the true gap may be missed.", "The remaining notes are on the crystal's structure and ground state.", "An estimate puts this formula's other structure higher. It rests on a stored DFT result in our DFT code's r²SCAN+rVV10, shifted by a fit to the scale of our DFT code's r²SCAN. Only the shift depends on a structure that a learned potential relaxed."]}, "run_times": {"this_property": ["Our DFT code, r²SCAN single point (24 atoms, 24 k-points): 18 s on 4 vCPUs (AMD EPYC).", "Our DFT code, HSE06 single point with band energies (24 atoms, 24 k-points, bands at 6 k-points): 3.8 min on 16 vCPUs (AMD EPYC).", "Our DFT code, r²SCAN single point with band energies (24 atoms, 50 k-points, bands at 4 k-points): 10 s on 16 vCPUs (AMD EPYC).", "Our DFT code, r²SCAN DFPT Γ-point phonons, permittivity and Born charges with their ground state (24 atoms, 40 k-points, further k-points of its own for the field's response): 67 s on 16 vCPUs (AMD EPYC).", "pydefect, finite-size charge corrections, 16 runs: 2 to 5 s each on 4 vCPUs, summing to 45 s.", "Its runs, timed or not, include those on the perfect crystal, and the semilocal search for the defect's structures."]}}